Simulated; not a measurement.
{"formula": "Mg2Ga2Te2S3", "space_group": "P-3m1", "property": "dielectric response", "method": {"name": "r²SCAN perturbation theory for the field, and r²SCAN+rVV10 finite displacements for the vibrations, at 0 K", "program": "dft", "known_error": "In our tests against measurements, in r²SCAN, electronic permittivities of main-group and closed-shell compounds were typically 4% too high (65 crystals), and static ones under 20 were 4% off (85, mostly measured at room temperature)."}, "notes": ["The indices and the reflectance, at normal incidence, hold well below the gap and above the vibrations, and the polarisability is by Clausius and Mossotti's relation. A single permittivity is a mean over directions, and the single index and the reflectance follow from the mean electronic permittivity. The principal indices are listed lowest first, and the birefringence is their spread.", "Tensors have x along a and y in the plane of a and b, and a Born tensor is that of the atom at its site's listed position, with a row for each direction of the field. An element's sites are numbered in the structure's order.", "The listed frequencies are harmonic, at Γ and transverse, with each degenerate set given once. Stability away from Γ wasn't calculated.", "The values leave out spin–orbit coupling.", "The remaining notes are on the crystal's structure and ground state.", "The gap in r²SCAN+rVV10 is typically 20 to 30% too narrow, by our tests.", "With spin–orbit coupling a gap in r²SCAN+rVV10 is usually too narrow, so it needn't be nearer the real one than the gap without."], "structure": {"cell": {"a": 3.939, "c": 16.008}, "sites": [["Mg", "2d", "1/3", "2/3", 0.0922], ["Ga", "2d", "1/3", "2/3", 0.6932], ["Te", "2d", "1/3", "2/3", 0.3878], ["S", "1a", 0, 0, 0], ["S", "2d", "1/3", "2/3", 0.83]], "relaxed_in": "r²SCAN+rVV10", "starting_structure": "a calculated one, made by putting other elements into a structure from the Materials Project or the Crystallography Open Database and relaxing it with the learned potential PET-OMat"}, "values": {"static_permittivity": 12.2, "electronic_permittivity": 6.48, "ionic_permittivity": 5.71, "refractive_index": 2.55, "principal_refractive_indices": [2.421, 2.607, 2.607], "birefringence": 0.186, "reflectance_below_the_gap": 0.19, "electronic_polarisability_Å3_per_formula_unit": 33.2, "static_permittivity_tensor": [[14.1, 0, 0], [0, 14.1, 0], [0, 0, 8.45]], "electronic_permittivity_tensor": [[6.79, 0, 0], [0, 6.79, 0], [0, 0, 5.86]], "born_charges_e": [{"site": "Mg", "mean": 2.41, "tensor": [[2.43, 0, 0], [0, 2.43, 0], [0, 0, 2.36]]}, {"site": "Ga", "mean": 2.36, "tensor": [[2.6, 0, 0], [0, 2.6, 0], [0, 0, 1.88]]}, {"site": "Te", "mean": -1.61, "tensor": [[-2.11, 0, 0], [0, -2.11, 0], [0, 0, -0.59]]}, {"site": "S1", "mean": -2.6, "tensor": [[-2.64, 0, 0], [0, -2.64, 0], [0, 0, -2.52]]}, {"site": "S2", "mean": -1.86, "tensor": [[-1.6, 0, 0], [0, -1.6, 0], [0, 0, -2.38]]}], "infrared_active_frequencies_cm-1": [53, 125, 147, 185, 230, 234, 293, 424], "permittivity_that_each_adds": [0.08, 1.79, 0.03, 0.94, 0.03, 2.03, 0.66, 0.15], "other_optical_frequencies_cm-1": [30, 63, 89, 186, 199, 240, 307, 445], "highest_polar_longitudinal_frequency_cm-1": 445}, "ground_state": {"method": "r²SCAN+rVV10", "program": "dft", "energy_above_hull_meV_per_atom": 22, "magnetic_order": "none"}, "notes_on_the_results": {"notes": ["Of the 5.71 that the ions add to the mean permittivity, 2.03 comes from the vibration at 234 cm⁻¹ (kinetic energy 54% Mg and 45% S), 1.79 from that at 125 cm⁻¹ (93% S) and 0.94 from that at 185 cm⁻¹ (65% Ga and 35% Te). The polar vibrations' mean frequency, weighted by what each adds and taken over inverse squares, is 173 cm⁻¹. That leaves out those under 125 cm⁻¹, which together add only 0.08.", "The lowest optical vibration's kinetic energy is 63% Te and 35% Ga, and the highest one's 70% S and 26% Ga.", "The structure's symmetry forbids piezoelectricity."]}, "run_times": {"this_property": ["r²SCAN+rVV10 finite-difference Γ-point phonons with their ground state (9 atoms, 98 k-points): 36 s on 16 vCPUs (Intel Xeon).", "r²SCAN DFPT permittivity and Born charges with their ground state (9 atoms, 98 k-points, 363-point k-mesh for the density and further k-points of its own for the field's response): 2.1 min on 4 vCPUs (AMD EPYC).", "Together these used 18 vCPU-minutes."]}}